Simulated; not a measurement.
{"formula": "CdPa2NpO8", "space_group": "I-4m2", "property": "magnetic ground state among collinear orders", "method": {"name": "r²SCAN", "program": "dft", "known_error": "On compounds of Ce, Yb and the actinides in our tests, it told rightly whether a magnet has a net moment or is an antiferromagnet in 29 of 41, and gave moments to 30 of 43 that have no magnetic order."}, "notes": ["The moments are spins alone, and a site's is that within a sphere whose radius is about 0.4 of its atom's shortest bond.", "The values with spin–orbit coupling rest on a further run, with no atom moved and the spins started along c. All the others leave it out. A small change in an actinide's spin doesn't show that the coupling matters little.", "Few compounds of Pa have been made, so a missing competing phase is likelier than usual.", "A partly filled 5f shell has several states in r²SCAN, and a calculation can end in one that is up to 0.1 eV per atom above the lowest, with another gap and another ranking of the magnetic orders.", "The moments on neptunium are the spins alone, without the orbital moment, which opposes the spin and is usually as large or larger. The real moments on neptunium, and their order, may be quite different, or they may vanish.", "r²SCAN puts the filled 5f levels of neptunium too high and the empty ones too low, so the real gap may be much wider than r²SCAN's, as it was by 1.5 to 2 eV in our tests of three dioxides.", "With spin–orbit coupling a gap in r²SCAN is usually too narrow, so it needn't be nearer the real one than the gap without."], "caution": "Some of these results are doubtful; see the notes after them.", "structure": {"cell": {"a": 5.396, "c": 10.745}, "sites": [["Cd", "2a", 0, 0, 0], ["Pa", "2b", 0, 0, 0.5], ["Pa", "2c", 0, 0.5, 0.25], ["Np", "2d", 0, 0.5, 0.75], ["O", "16j", 0.2374, 0.2444, 0.3724]], "relaxed_in": "r²SCAN", "starting_structure": "a calculated one from the Alexandria database"}, "values": {"magnetic_order": "antiferromagnetic", "kind_of_order_is_decided_in_this_method": false, "net_moment_μB_per_formula_unit": 0.0, "site_moments_μB": {"Np": [2.64, -2.64]}, "with_spin_orbit": {"sizes_of_spin_moments_μB": {"Np": 2.51}}, "without_it_on_the_same_k_points": {"sizes_of_spin_moments_μB": {"Np": 2.64}}, "list_of_orders": [{"order": "the ground state's order (spins opposed in all of the Np–Np pairs at 5.40 Å and half at 6.59 Å)", "energy_meV_per_magnetic_atom": -0.8}, {"order": "parallel spins", "energy_meV_per_magnetic_atom": 0}, {"order": "spins opposed in half of the Np–Np pairs at 5.40 Å and half at 6.59 Å", "energy_meV_per_magnetic_atom": 0.0}, {"order": "spins opposed in none of the Np–Np pairs at 5.40 Å and all at 6.59 Å", "energy_meV_per_magnetic_atom": 0.3}]}, "ground_state": {"method": "r²SCAN", "program": "dft", "energy_above_hull_meV_per_atom": 0}, "notes_on_the_results": {"notes": ["By their coarse meshes of k-points, the list's energies can be several meV off.", "The magnetic order is undecided, since the lowest states are too close to rank with confidence. One of them has a net moment of 3.0 μB per formula unit, and the values are for another. Spins are opposed in all of the Np–Np pairs at 5.40 Å and in half at 6.59 Å. The spins form alternating (110) layers, 3.8 Å apart.", "This is the lowest state found from five collinear starts. The list's distances and energies, per Np, are from rougher runs with fewer k-points, on the structure relaxed from parallel spins. With the full k-points, and relaxed only where that promised a gain, this state lies 0.3 meV per Np below parallel spins. Relaxing this order promised next to no gain, so its structure is the one to which the parallel start relaxed. The gap depends on the order: in r²SCAN and on the same k-points, another state, with a net moment of 3.0 μB per formula unit, has a gap that is 0.11 eV narrower. The list leaves out the state without moments, which lies at +2561."]}}